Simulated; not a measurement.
{"formula": "Cs2LiAsO4", "space_group": "Cmc2_1", "property": "band gap", "method": {"name": "HSE06, without phonons or spin–orbit coupling, but for the values that name the coupling", "program": "dft"}, "notes": ["Coordinates of k are in the reciprocal axes of the conventional cell."], "values": {"band_gap_eV": 5.82, "gap_type": "direct", "valence_top_at": "Γ", "conduction_bottom_at": "Γ", "least_direct_gap_eV": 5.82, "band_gap_with_spin_orbit_eV": 5.82}, "structure": {"cell": {"a": 5.979, "b": 12.261, "c": 8.201}, "sites": [["Cs", "4a", 0, 0.0664, 0], ["Cs", "4a", 0, 0.3953, 0.1466], ["Li", "4a", 0, 0.2067, 0.4165], ["As", "4a", 0, 0.3017, 0.7023], ["O", "4a", 0, 0.1658, 0.6586], ["O", "4a", 0, 0.3619, 0.5152], ["O", "8b", 0.2321, 0.3383, 0.8073]], "relaxed_in": "r²SCAN", "starting_structure": "a measured one from the Crystallography Open Database"}, "ground_state": {"method": "r²SCAN", "program": "dft", "energy_above_hull_meV_per_atom": 0, "band_gap_eV": 4.78, "magnetic_order": "none"}, "notes_on_the_results": {"notes": ["The valence bands are as high at a point near k = (0, 0.5, 0), to within 0.01 eV.", "Spin–orbit coupling doesn't change the gap in r²SCAN on this structure, and so is taken not to change HSE06's."], "on_the_method": {"known_error": "In our tests on crystals other than halides to which it gave 4 to 6 eV, HSE06 missed 14 measured band gaps by 0.4 eV on average, nearly always too narrow, and 28 edges of absorption by as much, either way."}}, "run_times": {"this_property": ["HSE06 single point (16 atoms, 32 k-points): 15 s on 16 vCPUs (AMD EPYC).", "r²SCAN+SOC single point with band energies (16 atoms, 45 k-points, with a search for the band edges over many further k-points): 62 s on 16 vCPUs (AMD EPYC).", "Together these used 21 vCPU-minutes.", "Of these, the runs added for a study of the band edges with spin–orbit coupling (methods run: r²SCAN+SOC) used 17 vCPU-minutes.", "A calculation may also rest on runs that weren't added for it."]}}